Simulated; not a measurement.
{"formula": "ThIr2", "space_group": "Fd-3m", "property": "phonon spectrum", "method": {"name": "harmonic phonons by finite displacements in r²SCAN", "program": "Our DFT code for the forces and phonopy 4.13 for the interpolation, with our own scripts for the force constants and sums", "known_error": "In our tests of r²SCAN, 11 of 136 crystals with a measured structure had an imaginary mode, and in 7 crystals whose lowest mode was at 20i to 73i cm⁻¹, VASP's lay within 9 cm⁻¹ of it."}, "notes": ["The force constants are from frozen waves at 3 distinct wavevectors, on a superlattice that is at least 10 Å across.", "The electrons are smeared by 0.15 eV, which weakens any anomaly that comes from the Fermi surface.", "The zone's boundary is listed only where a wave doubles the cell.", "In a metal an imaginary mode can depend on the functional: in our test on a compound without moments, one of about 70i cm⁻¹ in r²SCAN was a real 75 in PBEsol.", "The k-points can move a metal's low modes far: in our tests a denser mesh raised one by half in one metal, and made a large imaginary one real in another.", "The dispersion's lines are in the reciprocal axes of the conventional cell, and run from Γ up to the wave that doubles the primitive cell. A point with * is interpolated, which is least sure for the lowest branches, and can make a real mode imaginary.", "A negative frequency is an imaginary one.", "The vibrations are calculated without spin–orbit coupling, which can shift them with such heavy atoms."], "caution": "Some of these results are doubtful; see the notes after them.", "values": {"has_imaginary_modes": true, "most_imaginary_frequency_cm-1": -32, "most_imaginary_at": "Γ", "highest_frequency_cm-1": 206, "optical_frequencies_at_gamma_cm-1": [-32, -32, -32, 78, 78, 78, 98, 98, 98, 102, 102, 162, 162, 162, 206], "frequencies_at_zone_boundary_cm-1": {"L": [6, 34, 34, 40, 40, 60, 82, 82, 95, 95, 110, 114, 114, 116, 159, 159, 177, 192], "X": [38, 38, 53, 53, 78, 78, 82, 82, 84, 84, 118, 118, 121, 121, 161, 161, 182, 182]}, "dispersion_cm-1": {"(ζ, 0, 0)": {"ζ = 0": [-32, -32, -32, 0, 0, 0, 78, 78, 78, 98, 98, 98, 102, 102, 162, 162, 162, 206], "ζ = 1/4*": [-23, -23, -8, 22, 22, 40, 76, 76, 81, 93, 100, 102, 102, 107, 162, 162, 162, 205], "ζ = 1/2*": [20, 20, 39, 39, 48, 64, 75, 75, 89, 95, 96, 109, 109, 112, 162, 162, 164, 201], "ζ = 3/4*": [35, 35, 49, 49, 71, 74, 77, 77, 87, 91, 113, 115, 117, 117, 162, 162, 170, 193], "ζ = 1": [38, 38, 53, 53, 78, 78, 82, 82, 84, 84, 118, 118, 121, 121, 161, 161, 182, 182]}, "(ζ, ζ, 0)": {"ζ = 0": [-32, -32, -32, 0, 0, 0, 78, 78, 78, 98, 98, 98, 102, 102, 162, 162, 162, 206], "ζ = 1/4*": [-21, 5, 24, 27, 30, 56, 73, 77, 83, 92, 96, 105, 105, 110, 161, 161, 164, 203], "ζ = 1/2*": [13, 42, 42, 50, 58, 73, 77, 80, 87, 93, 103, 111, 117, 117, 158, 159, 173, 195], "ζ = 3/4*": [32, 42, 49, 67, 68, 71, 84, 85, 89, 90, 115, 116, 117, 121, 157, 160, 181, 186], "ζ = 1": [38, 38, 53, 53, 78, 78, 82, 82, 84, 84, 118, 118, 121, 121, 161, 161, 182, 182]}, "(ζ, ζ, ζ)": {"ζ = 0": [-32, -32, -32, 0, 0, 0, 78, 78, 78, 98, 98, 98, 102, 102, 162, 162, 162, 206], "ζ = 1/8*": [-29, -21, -21, 18, 18, 38, 77, 77, 78, 96, 96, 101, 105, 105, 162, 162, 163, 205], "ζ = 1/4*": [-22, 12, 12, 39, 39, 61, 77, 77, 84, 93, 93, 108, 110, 110, 161, 161, 166, 202], "ζ = 3/8*": [-11, 26, 26, 43, 43, 61, 81, 81, 93, 93, 101, 113, 113, 115, 159, 159, 172, 197], "ζ = 1/2": [6, 34, 34, 40, 40, 60, 82, 82, 95, 95, 110, 114, 114, 116, 159, 159, 177, 192]}}, "density_of_states": {"bin_width_cm-1": 20, "percent_of_modes": [2, 9, 13, 12, 20, 20, 1, 8, 8, 5, 1], "percent_imaginary": 1.2}, "mean_frequency_cm-1": null, "zero_point_energy_meV_per_atom": null, "vibrational_entropy_J_per_K_mol_atoms": null, "isochoric_heat_capacity_J_per_K_mol_atoms": null}, "structure": {"origin_choice": 2, "cell": {"a": 7.676}, "sites": [["Th", "8a", 0.125, 0.125, 0.125], ["Ir", "16d", 0.5, 0.5, 0.5]], "relaxed_in": "r²SCAN", "starting_structure": "a measured one from the Crystallography Open Database"}, "ground_state": {"method": "r²SCAN", "program": "our DFT code", "energy_above_hull_meV_per_atom": 7, "magnetic_order": "none"}, "notes_on_the_results": {"notes": ["The imaginary modes weren't calculated again with more k-points, although too few can make one where the bands are steep.", "There are imaginary modes at 1 of the 3 wavevectors that were calculated. The lowest calculated mode is 32i cm⁻¹ at Γ. It has 100% of its kinetic energy on Ir. Ir moves furthest. So the crystal, as calculated, would distort at 0 K, unless zero-point motion prevents it. Heat can make such a structure stable, which harmonic phonons can't show.", "The sums over the modes don't count as values, since they need every mode to be real. With every imaginary mode, which is 1.2% of all, taken as a real one of the same size, the sums over the zone give a mean frequency of 97 cm⁻¹, a zero-point energy of 18.1 meV per atom, and at 298 K an entropy of 48.0 and a heat capacity of 24.4 J/(K·mol of atoms). The lowest gap in the spectrum runs from 121 to 156 cm⁻¹."]}, "run_times": {"this_property": ["Our DFT code, r²SCAN single point (6 atoms, 10×10×10 k-mesh): 10 s on 4 vCPUs (Intel Xeon).", "Our DFT code, r²SCAN single point, 7 runs: from 29 s to 96 s (both of those: 12 atoms, 500 k-points) on 16 vCPUs, summing to 6.0 min.", "phonopy, phonon spectrum and thermal properties from given force constants (6 atoms): 1 s on 4 vCPUs (AMD EPYC).", "phonopy, phonon density of states from given force constants (6 atoms): 1 s on 4 vCPUs (AMD EPYC).", "phonopy, phonon dispersion from given force constants (6 atoms): 1 s on 4 vCPUs (AMD EPYC).", "Together these used 98 vCPU-minutes."]}}